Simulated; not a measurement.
{"material": "amorphous In₁₇Te₈₃", "family": "selector and phase-change alloys", "design": {"base": "Te", "second": "In", "second_percent": 17, "third": null, "third_percent": 0, "fourth": null, "fourth_percent": 0}, "nominal_atomic_percent": {"In": 17.0, "Te": 83.0}, "method": "One cell of this glass, which learned potentials quenched from the melt and DFT then relaxed. One cell's values scatter about the glass's. The melts were cooled under a load, which was chosen to bring six trial glasses near their measured densities. So fast a quench leaves more disorder than a real glass has, and the composition may really crystallise or unmix. VASP then calculated the cells in r²SCAN+rVV10 at one k-point, without spin. A cell counts as relaxed if no force is over 0.15 eV/Å. A learned potential proposes how the ions follow a strain or a field, and directions in which it slides are pinned. That can leave one cell's modulus a fifth too high. The moduli are Voigt's averages, an upper bound. Neighbours are counted within 0.4 Å of the sum of their covalent radii but not across four-membered rings, and their means are over the atoms. The mean bond length averages each kind of bond's median. The formation energy is from the elements' crystals and molecules, whose runs had their own cutoff and k-meshes, with no correction. The electrons' responses are plain r²SCAN's. The spectrum is of independent electrons on a finer mesh, with the empty bands raised by HSE06's shift. Tauc's line is fitted where α is 100,000 to 400,000 per cm. The index is at 1550 nm, from that spectrum alone. The index leaves out the defects' absorption, below the Tauc gap or under 0.25 eV in r²SCAN. A nearly gapless cell's index can be a fifth from the others'.", "check_against_measurements": {"summary": "Against measurements on chalcogenide films and glasses, this method's mean error, and its root-mean-square error in a change, were: density 3% low and 4% (32 cases, and 1 with no value); Young's modulus 14% low and 20% (32 cases); index 7% high and 11% (18 cases); dielectric constant κ 4% high and 24% (8 cases, and 2 with no value); Tauc gap 22% low and 29% (27 cases). Over amorphous materials of all sorts, they were 1% high and 2% for 50 bond lengths, and 1% high and 13% for 53 coordination numbers. Between like materials the Tauc gap did no better than predicting no change. There were too few cases to judge dielectric constant κ. No formation energy or thermal conductivity was compared.", "properties": {"density": {"bar": "met", "least_change_taken_as_resolved": "10%"}, "Young's modulus": {"bar": "missed, with an error in a change of 20%, against a bar of 13% and 44% for predicting no change", "least_change_taken_as_resolved": "22%"}, "refractive index": {"bar": "missed, with an error in a change of 11%, against a bar of 3.5% and 22% for predicting no change", "least_change_taken_as_resolved": "13%"}, "mean bond length": {"bar": "missed, with an error in a change of 2.7% among films, against a bar of 2% and 22% for predicting no change", "least_change_taken_as_resolved": "4%"}, "mean coordination number": {"bar": "missed, with an error in a change of 13% (15% among films), against a bar of 10% and 69% for predicting no change", "least_change_taken_as_resolved": "17%"}}, "failed": {"Tauc gap, between like materials": "an error in a change of 29%, against a bar of 9% and 24% for predicting no change"}}, "atoms_in_the_cell": {"In": 16, "Te": 81}, "density_g_per_cm3": 5.795, "youngs_modulus_gpa": 20.846, "mean_coordination": 2.804, "mean_bond_length_angstrom": 2.871, "formation_energy_ev_per_atom": -0.06, "bulk_modulus_gpa": 17.737, "shear_modulus_gpa": 7.993, "failures": [], "structure_from_the_learned_potential": {"cubic_cell_side_angstrom": 15.005, "positions_angstrom": {"In": [[7.55, 10.937, 4.228], [1.173, 14.131, 14.563], [14.958, 10.569, 12.667], [11.852, 5.529, 9.909], [6.519, 0.709, 13.713], [6.681, 10.612, 14.765], [2.945, 4.568, 3.276], [11.168, 6.874, 0.197], [6.92, 5.134, 7.814], [6.769, 1.463, 9.944], [9.544, 13.813, 12.127], [14.376, 12.645, 5.449], [10.804, 5.286, 5.886], [4.918, 5.966, 11.217], [11.294, 9.23, 11.66], [11.481, 9.595, 5.164]], "Te": [[5.369, 8.943, 8.099], [10.232, 11.448, 3.43], [5.069, 3.666, 9.339], [9.301, 7.831, 13.12], [9.197, 9.525, 0.608], [14.94, 5.023, 3.027], [5.945, 4.614, 3.717], [3.027, 1.532, 11.691], [5.882, 13.197, 4.203], [14.891, 8.963, 10.39], [9.268, 5.176, 1.63], [11.052, 10.833, 9.397], [7.569, 1.967, 1.335], [12.721, 9.279, 0.704], [13.291, 7.175, 11.859], [14.055, 9.978, 6.144], [2.095, 0.717, 4.407], [4.004, 14.952, 7.551], [2.202, 5.958, 7.604], [1.225, 12.73, 3.346], [6.395, 10.063, 11.988], [7.826, 10.602, 7.018], [3.656, 11.324, 11.958], [3.681, 13.55, 0.727], [1.722, 11.26, 8.383], [11.728, 7.307, 3.523], [0.508, 5.576, 0.351], [14.69, 2.105, 11.212], [14.75, 3.471, 6.348], [0.721, 4.551, 10.241], [12.306, 1.2, 7.676], [6.807, 6.32, 0.196], [4.521, 2.753, 14.219], [3.343, 1.803, 2.006], [7.454, 12.594, 10.698], [2.784, 3.109, 5.929], [3.967, 11.417, 5.122], [12.582, 14.988, 1.52], [0.068, 13.419, 8.05], [7.562, 0.157, 7.595], [9.011, 7.004, 4.418], [0.803, 1.781, 0.217], [9.279, 5.547, 11.164], [9.749, 13.477, 14.903], [14.323, 1.785, 4.173], [10.208, 12.814, 6.057], [14.995, 7.645, 4.269], [12.487, 4.665, 14.11], [6.703, 4.356, 13.289], [10.148, 14.583, 8.591], [5.697, 2.484, 5.434], [8.734, 1.559, 12.019], [12.634, 6.657, 7.508], [6.268, 9.146, 2.335], [2.202, 5.395, 12.379], [1.967, 0.851, 9.168], [4.408, 12.298, 8.347], [12.276, 11.239, 13.455], [12.265, 14.471, 5.058], [3.18, 7.828, 9.481], [5.918, 6.713, 5.669], [7.024, 13.381, 0.315], [9.349, 3.797, 7.83], [7.319, 7.278, 9.711], [5.174, 14.542, 11.352], [14.24, 12.714, 1.308], [9.985, 8.776, 7.462], [12.085, 13.15, 11.134], [2.623, 7.472, 5.233], [8.749, 0.171, 3.048], [1.101, 13.023, 11.999], [10.171, 3.09, 0.007], [4.836, 7.924, 13.425], [12.086, 2.65, 10.271], [11.458, 3.283, 3.947], [9.243, 1.965, 5.144], [3.557, 9.712, 2.858], [3.571, 10.928, 14.762], [3.167, 6.214, 0.964], [0.53, 9.527, 0.203], [13.265, 0.978, 14.012]]}}, "structure_relaxed_by_dft": {"cubic_cell_side_angstrom": 15.165, "positions_angstrom": {"In": [[7.585, 11.026, 4.245], [1.1, 14.278, 14.917], [15.02, 10.691, 12.777], [11.905, 5.566, 9.907], [6.648, 0.793, 13.788], [6.654, 10.893, 14.79], [3.089, 4.455, 3.203], [11.34, 6.917, 0.052], [7.285, 5.217, 7.965], [6.995, 1.432, 9.976], [9.622, 13.973, 12.246], [14.609, 12.767, 5.667], [10.968, 5.294, 5.958], [5.183, 5.925, 11.209], [11.439, 9.273, 11.761], [11.618, 9.735, 5.183]], "Te": [[5.491, 9.007, 8.237], [10.294, 11.592, 3.465], [5.365, 3.653, 9.324], [9.39, 8.016, 13.316], [9.091, 9.808, 0.566], [0.07, 5.095, 3.102], [6.083, 4.526, 3.898], [3.126, 1.744, 11.814], [5.988, 13.356, 4.27], [14.952, 9.203, 10.416], [9.375, 5.283, 1.506], [11.02, 10.842, 9.458], [7.781, 2.073, 1.319], [12.865, 9.33, 0.703], [13.48, 7.219, 11.856], [14.176, 10.081, 6.21], [2.052, 0.729, 4.406], [3.482, 0.236, 7.661], [2.358, 5.986, 7.951], [1.316, 12.947, 3.524], [6.093, 9.87, 12.173], [7.852, 10.642, 7.052], [3.485, 11.468, 12.172], [3.707, 13.731, 0.785], [1.868, 11.479, 8.719], [11.685, 7.51, 3.423], [0.63, 5.627, 0.379], [14.533, 2.242, 11.669], [15.035, 3.829, 6.083], [0.789, 4.682, 9.968], [12.468, 0.951, 7.666], [6.925, 6.435, 0.114], [4.652, 2.823, 14.443], [3.334, 1.738, 1.982], [7.502, 12.701, 10.872], [2.78, 3.139, 5.928], [4.075, 11.713, 5.429], [12.686, 15.081, 1.74], [15.157, 13.434, 8.346], [7.836, 0.253, 7.564], [9.13, 7.002, 4.581], [0.631, 1.794, 0.21], [9.427, 5.658, 11.412], [9.807, 13.653, 15.016], [14.294, 1.836, 4.168], [10.325, 12.812, 6.125], [15.156, 7.773, 4.306], [12.702, 4.769, 14.11], [6.895, 4.39, 13.465], [10.284, 14.682, 8.679], [5.601, 2.313, 5.41], [8.897, 1.601, 12.118], [12.726, 6.841, 7.544], [6.319, 9.22, 2.382], [2.498, 4.57, 12.105], [1.58, 1.013, 9.64], [4.367, 12.839, 8.25], [12.323, 11.391, 13.536], [12.4, 14.497, 5.13], [3.359, 7.831, 9.764], [5.96, 6.585, 5.9], [7.075, 13.649, 0.291], [9.66, 3.782, 7.968], [7.552, 7.365, 9.846], [5.426, 14.638, 11.376], [14.409, 12.843, 1.562], [10.073, 8.845, 7.484], [12.163, 13.247, 11.279], [2.563, 8.003, 5.186], [8.863, 0.221, 3.066], [1.006, 13.214, 12.303], [10.393, 3.194, 15.142], [4.687, 7.749, 13.491], [12.252, 2.703, 10.226], [11.682, 3.397, 3.873], [9.581, 1.92, 5.118], [3.619, 9.722, 3.145], [3.574, 11.129, 14.958], [3.272, 6.233, 0.975], [0.426, 9.514, 0.11], [13.288, 0.899, 14.264]]}}, "run_times": ["melt and quench on a learned NEP in LAMMPS, and an anneal on PET-MAD-S 1.6, 6 runs (97 to 104 atoms): 1,021 to 1,131 s each on 4 vCPUs (AMD EPYC).", "r²SCAN+rVV10 relaxation in VASP, 6 runs (97 to 104 atoms): 776 to 3,898 s each on 16 vCPUs (AMD EPYC, Intel Xeon).", "r²SCAN response to a field in VASP, with no result, 3 runs: 143 to 23,104 s each on 16 vCPUs (AMD EPYC).", "r²SCAN+rVV10 elastic constants in VASP, 6 runs (97 to 104 atoms): 899 to 1,416 s each on 16 vCPUs (AMD EPYC, Intel Xeon).", "HSE06 levels in VASP, 4 runs (97 to 104 atoms): 166 to 254 s each on 16 vCPUs (AMD EPYC, Intel Xeon).", "r²SCAN optical spectrum in VASP, 4 runs (97 to 104 atoms): 667 to 1,115 s each on 16 vCPUs (AMD EPYC).", "r²SCAN response to a field in VASP (97 atoms): 2,296 s on 16 vCPUs (AMD EPYC).", "r²SCAN+rVV10 force constants in VASP (97 atoms): 769 s on 16 vCPUs (AMD EPYC)."]}